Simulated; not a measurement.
{"reaction": "SnH3(tBu) → SnH3 + tBu", "what": "Loss of tBu from (tert-butyl)trihydridotin as a radical, in the gas", "ligands": {"tBu": "tert-butyl"}, "about": "Each species is calculated as one uncharged molecule in vacuum, in its lowest form found, whatever its form in a real solid, liquid or vapour. Molecules are chosen to fill series, and some have never been made.", "series": ["Loss of tBu from MH3(tBu) as a radical, in the gas", "Loss of X from SnH3X as a radical, in the gas", "Loss of tBu from Sn(tBu)Z3 as a radical, in the gas"], "method": {"program": "The DFT code, in Gaussian basis sets, with all electrons and scalar relativity (X2C).", "structures": "Shapes, conformers and spins were searched with the learned potential OrbMol-v2. The lowest few of each spin were then relaxed in PBE0-D3(BJ), which also gave the harmonic vibrations. That used x2c-TZVPPall on C and H, and the energies' basis on other atoms.", "energies": "Single points on those structures, each with a search for lower electronic states, in x2c-TZVPPall (quadruple zeta from K on) with added diffuse functions, and with no counterpoise correction. Open shells are unrestricted, and so is a singlet where that lowers it. Each species has the spin that is lowest in ωB97M-V, which is the main method. ωB97M(2) is a double hybrid.", "CCSD(T)": "On restricted Hartree–Fock orbitals, in x2c-TZVPPall, plus MP2's change on going to x2c-QZVPPall with added diffuse functions. Hf to Hg instead have cc-pwCVTZ-PP and cc-pwCVQZ-PP, with core potentials. The valence is correlated, with any shells just under it, and the rest is frozen. It isn't extrapolated to a complete basis.", "thermal_terms": "An ideal gas at 1 bar, of rigid rotors with PBE0-D3(BJ)'s unscaled harmonic vibrations. The entropy of modes under about 100 cm⁻¹ is damped by Grimme's formula. Only one conformer counts, so entropies and free energies of floppy molecules are rough. All the methods share these terms, and the spin–orbit shift.", "charges_and_bond_orders": "Intrinsic charges and spin populations come from the DFT code's own form of intrinsic atomic orbitals, and bond orders are Wiberg–Mayer indices in similar orbitals.", "spin_orbit_coupling": "Its shift is that of self-consistent two-component PBE0, in a triple-zeta basis with spin–orbit core potentials on heavy atoms. A light degenerate radical has its first-order lowering instead, and a free F, Cl or Br atom has its hydride's shift plus that lowering (an atom's from the DFT code's built-in PBE atom)."}, "check_against_measurements": "On 36 measured main-group bond enthalpies (nearly all to H, halogens or alkyls, and none of them to Ga or In), ωB97M-V is off by a mean of 10 kJ/mol (3.1%), and passes the marks that were set beforehand. Its changes between like molecules are 18% off, and 40 of the 40 clear ones have the right sign. The other methods' mean errors are PBE0-D3(BJ) 4.7% on 39, r²SCAN-D4 5.4% on 39, ωB97M(2) 3.3%, CCSD(T) 3.3% on 38. Cases that the two ωB97M functionals were probably fitted to don't count for those.", "check_of_the_search": "Of 139 random reactions that were searched again, with 2.5 times the effort and other random starts, 0 of 263 species and 2 of 32 saddles came out over 4 kJ/mol lower. The largest fall in a barrier was 41 kJ/mol (13%). The reaction enthalpies moved by a mean of 0.1 kJ/mol (0.04%). That leaves out 1 whose repeat hadn't ended.", "products_less_reactants": {"enthalpy_at_298_K_kJ_per_mol": {"ωB97M-V": 244.4, "PBE0-D3(BJ)": 230.0, "r²SCAN-D4": 213.0, "ωB97M(2)": 254.4, "CCSD(T)": 254.3}, "agreement": "The 5 values agree on its sign. They span 41 kJ/mol, or 17% of ωB97M-V's.", "its_parts_kJ_per_mol": {"ωB97M-V electronic energy": 257.1, "spin–orbit shift": -0.2, "PBE0-D3(BJ) zero-point energy": -17.0, "heating to 298 K": 4.5}, "PBE0-D3(BJ)_entropy_at_298_K_J_per_mol_K": 185, "ωB97M-V_Gibbs_energy_at_1_bar_kJ_per_mol": {"298 K": 189, "500 K": 152, "700 K": 115}, "D3(BJ)_dispersion's_part_of_PBE0's_value_kJ_per_mol": 13.6}, "the_broken_bond_in_PBE0-D3(BJ)": {"ligand": "tBu", "distances_Å": {"Sn–C": 2.176}, "bond_order": 0.85, "relaxed_force_constant_N_per_m": 189, "ligand's_intrinsic_charge_e": -0.21, "ligand's_Bader_charge_e": -0.32, "electronic_energy_to_part_the_unrelaxed_fragments_kJ_per_mol": 276, "their_relaxation_afterwards_kJ_per_mol": {"the rest": 0, "the ligand": -33}}, "ceilings_on_the_rate": {"method": "A rough ceiling, as no path was searched: the equilibrium constant, times the rate at which the two products would rejoin if every collision of hard spheres 5 Å across did so, and at most kT/h. A barrier to rejoining, a change of spin or the need to line up makes the real rate lower, perhaps by powers of ten. It's the forward rate alone, in the high-pressure limit, so a small molecule at a reactor's pressure can be far slower, and a surface far faster. The rates aren't checked against measurements, and an error of 10 kJ/mol changes one 8-fold at 300 °C. The methods share their entropies, whose error can be tenfold too, and isn't in the spread.", "200 °C": {"log10_of_the_rate_per_s": {"ωB97M-V": -7.5, "PBE0-D3(BJ)": -5.9, "r²SCAN-D4": -4.0, "ωB97M(2)": -8.6, "CCSD(T)": -8.6}, "spread_across_methods_in_powers_of_ten": 4.6, "in_ωB97M-V": {"set_by": "the products' parting", "ΔH_kJ_per_mol": 243, "log10_of_the_prefactor_of_exp(−ΔH/RT)_per_s": 19.3}}, "300 °C": {"log10_of_the_rate_per_s": {"ωB97M-V": -2.9, "PBE0-D3(BJ)": -1.6, "r²SCAN-D4": 0.0, "ωB97M(2)": -3.8, "CCSD(T)": -3.8}, "spread_across_methods_in_powers_of_ten": 3.8, "in_ωB97M-V": {"set_by": "the products' parting", "ΔH_kJ_per_mol": 242, "log10_of_the_prefactor_of_exp(−ΔH/RT)_per_s": 19.2}}, "400 °C": {"log10_of_the_rate_per_s": {"ωB97M-V": 0.4, "PBE0-D3(BJ)": 1.5, "r²SCAN-D4": 2.8, "ωB97M(2)": -0.4, "CCSD(T)": -0.4}, "spread_across_methods_in_powers_of_ten": 3.2, "in_ωB97M-V": {"set_by": "the products' parting", "ΔH_kJ_per_mol": 241, "log10_of_the_prefactor_of_exp(−ΔH/RT)_per_s": 19.1}}}, "species": [{"species": "SnH3(tBu)", "name": "(tert-butyl)trihydridotin", "formula": "C4H12Sn", "spin": "singlet", "starts_relaxed": {"by the learned potential": 16, "by DFT, until clearly higher": 1}, "in_PBE0-D3(BJ)": {"bonds_to_the_centre": [{"ligand": "H", "count": 3, "distances_Å": {"Sn–H": 1.714}, "bond_order": 0.95, "relaxed_force_constant_N_per_m": 213, "ligand's_intrinsic_charge_e": -0.14}, {"ligand": "tBu", "count": 1, "distances_Å": {"Sn–C": 2.176}, "bond_order": 0.85, "relaxed_force_constant_N_per_m": 189, "ligand's_intrinsic_charge_e": -0.21}], "angles_degrees": {"C–Sn–H": [110], "H–Sn–H": [109]}, "centre's_charge_e": {"intrinsic": 0.65, "Bader": 1.4}, "dipole_moment_D": 0.97, "highest_filled_level_eV": -7.24, "orbital_gap_eV": 6.93, "zero_point_energy_kJ_per_mol": 369.2, "entropy_at_298_K_J_per_mol_K": 368, "strongest_harmonic_infrared_bands_[cm⁻¹,km/mol]": [[676, 250], [720, 91], [1917, 501], [3010, 145], [3082, 70]], "atoms_Å": "Sn 0.000 0.000 0.000; H -1.013 1.061 -0.888; H 0.420 0.745 1.485; H 1.430 -0.286 -0.900; C -0.103 -2.805 1.151; C -1.031 -1.880 0.374; C -2.288 -1.599 1.186; C -1.401 -2.513 -0.960; H 0.183 -2.381 2.117; H 0.811 -3.029 0.597; H -0.608 -3.759 1.349; H -2.822 -2.537 1.384; H -2.058 -1.143 2.152; H -2.977 -0.937 0.656; H -2.067 -1.875 -1.546; H -0.520 -2.729 -1.570; H -1.923 -3.463 -0.791"}}, {"species": "SnH3", "name": "tin trihydride", "formula": "H3Sn", "spin": "doublet", "⟨S²⟩_in_ωB97M-V": 0.751, "starts_relaxed": {"by the learned potential": 16, "by DFT, until clearly higher": 3}, "in_PBE0-D3(BJ)": {"bonds_to_the_centre": [{"ligand": "H", "count": 3, "distances_Å": {"Sn–H": 1.716}, "bond_order": 0.96, "relaxed_force_constant_N_per_m": 209, "ligand's_intrinsic_charge_e": -0.13}], "angles_degrees": {"H–Sn–H": [110]}, "centre's_charge_e": {"intrinsic": 0.38, "Bader": 1.01}, "centre's_intrinsic_spin_population": 0.93, "dipole_moment_D": 0.27, "highest_filled_level_eV": -6.13, "orbital_gap_eV": 3.09, "zero_point_energy_kJ_per_mol": 46.1, "entropy_at_298_K_J_per_mol_K": 240, "strongest_harmonic_infrared_bands_[cm⁻¹,km/mol]": [[632, 93], [697, 132], [1870, 29], [1907, 440]], "atoms_Å": "Sn 0.000 0.000 0.000; H 1.246 -0.914 -0.747; H 0.474 1.646 0.113; H -0.314 -0.622 1.568"}}, {"species": "tBu", "name": "tert-butyl radical", "formula": "C4H9", "smiles": "C[C](C)C", "spin": "doublet", "⟨S²⟩_in_ωB97M-V": 0.754}], "run_times": ["search over shapes, conformers and spins, with the learned potential OrbMol-v2, 3 runs (4 to 17 atoms): 9 to 57 s each on 4 vCPUs (AMD EPYC).", "PBE0-D3(BJ) relaxations and vibrations, in the DFT code (17 atoms): 145 s on 8 vCPUs (AMD EPYC).", "single points in four functionals, with PBE0's charges and bond orders, in the DFT code (17 atoms): 106 s on 8 vCPUs (AMD EPYC).", "PBE0-D3(BJ) relaxations and vibrations, in the DFT code, 2 runs (4 to 13 atoms): 40 to 42 s each on 4 vCPUs (AMD EPYC).", "single points in four functionals, with PBE0's charges and bond orders, in the DFT code, 2 runs (4 to 13 atoms): 15 to 39 s each on 4 vCPUs (AMD EPYC).", "PBE0 single points without and with spin–orbit coupling, in the DFT code, 3 runs (4 to 17 atoms): 5 to 26 s each on 4 vCPUs (AMD EPYC).", "CCSD(T) in a triple-zeta basis, and MP2 in a quadruple-zeta one, in the DFT code (17 atoms): 141 s on 16 vCPUs (AMD EPYC).", "CCSD(T) in a triple-zeta basis, and MP2 in a quadruple-zeta one, in the DFT code (4 atoms): 10 s on 4 vCPUs (AMD EPYC).", "CCSD(T) in a triple-zeta basis, and MP2 in a quadruple-zeta one, in the DFT code (13 atoms): 83 s on 8 vCPUs (AMD EPYC).", "PBE0-D3(BJ) single points of the two unrelaxed fragments, in the DFT code (4 atoms): 10 s on 4 vCPUs (AMD EPYC)."]}